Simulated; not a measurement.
{"material": "P2₁/m NbSe₃(001) on Pm-3m Ti₃AlC(110)", "family": "joints between two conductors", "design": {"substrate": "Ti3AlC", "film": "NbSe3", "fit": 1}, "method": "One abrupt interface between two stoichiometric slabs in vacuum, at 0 K, with the film strained to the substrate. Indices are on the axes of each space group's standard setting. Each crystal was relaxed beforehand in r²SCAN+rVV10 in VASP. The learned potential PET-MAD ranked its faces and endings, and with D3 chose the arrangement, and but for magnetic metals and some other magnets set the film's thinning and inner displacements and each slab's far face, which DFT holds as they are. r²SCAN+rVV10 in our DFT code (PAW, 480 eV, dipole correction) relaxed up to 6 Å on each side of the interface, and the same atoms of each slab alone, for up to three pairs of endings. The values are those of the pair with the highest work of separation less the cost of its two cuts, which is the potential's less what the bare slabs gain in DFT.", "check_against_measurements": {"summary": "The works were compared with published values for 30 pairs. The 6 pairs of solid elements, whose values rest on estimated surface energies, were 0.27 J/m² off (root mean square), but the 24 of a metal on a carbide, nitride or boride, mostly measured as liquid drops and then raised by 28% (the median by which the solid metals' calculated surface energies exceed their liquids' measured surface tensions), were 1.3 J/m² too high on average, and their differences hardly beat predicting none (1.15 against 1.26 J/m²). The work functions of 41 faces, nearly all of elements, were 0.31 eV off, and 0.11 eV too low on average. Works between other compounds, and the distance, are unchecked. About a fifth of the library was added after this comparison: most of its magnets, ordered alloys and semimetals, every crystal of over 24 atoms, and those with Pr, Nd or a noble gas.", "properties": {"work of separation": {"bar": "missed, with an error in a change of 1.18 J/m², against a bar of 0.45 and 1.44 for predicting no change", "least_change_taken_as_resolved": "1.45 J/m²"}, "contact potential": {"bar": "missed, with an error in a change of 0.41 eV, against a bar of 0.30 and 0.82 for predicting no change", "least_change_taken_as_resolved": "0.45 eV"}}}, "warnings": ["Nothing tests how far the two crystals would react in time, or whether this interface could be grown. Other faces, endings or oxygen contents can give very different values."], "caution": "Some of these results are doubtful; see the notes after them.", "substrate": {"formula": "Ti3AlC", "space_group": "Pm-3m", "lattice_lengths_A": [4.163, 4.163, 4.163], "face": "(110)", "cells_in_the_ending": 1, "outer_planes_before_relaxing": "Ti₂, TiAlC at 1.5 Å, Ti₂ at 2.9 Å", "on_the_relaxed_bare_face": "each element's outermost atom lies at a depth of 0.0 Å for Ti, 1.3 Å for Al and 1.3 Å for C", "bare_work_function_eV": 3.31}, "film": {"formula": "NbSe3", "space_group": "P2_1/m", "lattice_lengths_A": [10.082, 3.496, 15.575], "face": "(001)", "cells_in_the_ending": 1, "outer_planes_before_relaxing": "Se₃, Nb at 0.8 Å, Nb at 2.0 Å, Se₃ at 2.6 Å", "on_the_relaxed_bare_face": "each element's outermost atom lies at a depth of 0.0 Å for Se and 1.0 Å for Nb", "note": "The lattice lengths are the unstrained crystal's, and the bare levels the strained film's.", "bare_work_function_eV": 4.52}, "fit": "2 cells of NbSe₃(001) on 3 of Ti₃AlC(110), with [010] along [1-11], in 73.5 Å² and 108 atoms; the film is strained by +3.1% and +1.1% in the plane and −0.8% along its normal", "values": {"work_of_separation_J_per_m2": 3.51, "shortest_distance_across_A": 2.44, "contact_potential_eV": 1.21}, "standard_errors": {"work_of_separation_J_per_m2": 0.12, "contact_potential_eV": 0.37, "shortest_distance_across_A": 0.01}, "definitions": {"work_of_separation_J_per_m2": "The energy to part the interface into two relaxed slabs, with the film still strained.", "shortest_distance_across_A": "The shortest distance between an atom of the substrate and one of the film.", "contact_potential_eV": "The film's work function less the substrate's, on the bare faces that join.", "standard_errors": "Rough allowances for tied endings, a field in a slab, charge in r²SCAN's bands or a semimetal's gap on the k-mesh. They aren't statistical, and leave out the method's own error."}, "search": ["the learned potential PET-MAD, with D3's dispersion, relaxed 128 placings of 6 pairs of endings, and has a work of separation of 3.60 J/m² for this one", "Ti₃AlC ends, before relaxing and in one cell of its face, in Ti₂, TiAlC at 1.5 Å, Ti₂ at 2.9 Å", "NbSe₃ ends, before relaxing and in one cell of its face, in Se₃, Nb at 0.8 Å, Nb at 2.0 Å, Se₃ at 2.6 Å"], "other_endings": ["in the same DFT with NbSe₃ ending in Se, Se₂ at 0.5 Å, Nb at 1.0 Å, Nb at 2.3 Å, which ranks 0.23 J/m² behind: contact potential +1.95 eV and work of separation 3.28 J/m², with a bare work function of 5.26 eV for NbSe₃ and Se–Ti nearest across (its joined cell's furthest atom, of Se, moved 1.37 Å; less sure, for a rearranged joined cell and the start of a reaction or of mixing)", "in the same DFT with Ti₃AlC ending in Ti, TiAlC at 1.5 Å, Ti₂ at 2.9 Å (the cut goes through a plane of Ti₂, and leaves it partly filled, with Ti) and NbSe₃ ending in Se, Se₂ at 0.5 Å, Nb at 1.0 Å, Nb at 2.3 Å, which ranks 1.13 J/m² behind: contact potential +2.46 eV and work of separation 2.31 J/m², with a bare work function of 2.80 eV for Ti₃AlC, a bare work function of 5.26 eV for NbSe₃ and Se–Ti nearest across (its joined cell's furthest atom, of Se, moved 1.80 Å; less sure, for a rearranged joined cell and the start of a reaction or of mixing)", "another pair of endings ties with the first, in this ranking or in the potential's alone, so its values could have come first"], "bonding": "shortest distance across 2.44 Å (Se–Ti, the film's atom first); contacts within 1.17 times their covalent radii and 0.7 Å of both atoms' shortest: Se–Ti 28.6 per nm² at 2.44–3.03 Å, Nb–Ti 1.4 per nm² at 3.18 Å", "structure": {"cell_A": [[4.163, 5.887, 0.0], [-8.326, 5.887, 0.0], [0.0, 0.0, 38.4]], "symbols": "Ti Al C Ti Ti Ti Al C Ti Ti Ti Al C Ti Ti Ti Al C Ti Ti Ti Al C Ti Ti Ti Al C Ti Ti Ti Al C Ti Ti Ti Al C Ti Ti Ti Al C Ti Ti Ti Al C Ti Ti Ti Al C Ti Ti Ti Al C Ti Ti Se Se Se Nb Nb Se Se Se Se Se Se Nb Nb Se Se Se Se Se Se Nb Nb Se Se Se Se Se Se Nb Nb Se Se Se Se Se Se Nb Nb Se Se Se Se Se Se Nb Nb Se Se Se", "substrate_atoms": 60, "positions_from_the_learned_potential_A": [[-4.16, 8.83, 6.54], [-4.16, 5.89, 6.87], [-2.08, 8.83, 6.7], [-2.08, 7.32, 8.05], [-6.24, 4.45, 8.05], [-4.16, 5.88, 9.66], [-4.16, 8.83, 9.55], [-2.08, 5.89, 9.58], [-2.08, 10.3, 11.04], [-2.08, 7.36, 11.05], [-4.17, 8.83, 12.49], [-4.17, 5.9, 12.51], [-2.08, 8.83, 12.49], [-2.07, 7.39, 13.97], [-6.24, 4.41, 13.95], [-4.16, 5.92, 15.35], [-4.17, 8.83, 15.42], [-2.07, 5.9, 15.42], [-6.22, 4.46, 16.92], [-2.05, 7.32, 16.9], [-0.0, 2.94, 6.54], [-0.0, 0.0, 6.87], [-6.24, 8.83, 6.7], [-6.24, 7.32, 8.05], [2.08, 4.45, 8.05], [-4.16, 11.77, 9.66], [-0.0, 2.94, 9.55], [-6.24, 5.89, 9.58], [2.08, 4.41, 11.04], [-6.24, 7.36, 11.05], [-0.0, 2.96, 12.48], [4.15, 5.89, 12.53], [2.08, 2.95, 12.51], [-6.28, 7.37, 13.98], [2.08, 4.42, 14.0], [-4.18, 11.7, 15.4], [0.0, 2.93, 15.43], [-6.26, 5.86, 15.41], [1.99, 4.37, 16.94], [-6.35, 7.27, 16.89], [-0.0, 8.83, 6.54], [-0.0, 5.89, 6.87], [-2.08, 2.94, 6.7], [2.08, 7.32, 8.05], [-2.08, 4.45, 8.05], [0.0, 5.88, 9.66], [-0.0, 8.83, 9.55], [2.08, 5.89, 9.58], [-2.08, 4.41, 11.04], [-2.08, 1.47, 11.05], [-4.16, 2.95, 12.49], [0.01, 5.9, 12.53], [-2.08, 2.94, 12.52], [-2.06, 1.51, 14.04], [-2.07, 4.44, 13.95], [0.02, 5.91, 15.38], [-4.16, 2.96, 15.43], [2.08, 5.89, 15.49], [-1.99, 4.44, 16.86], [2.11, 7.2, 17.11], [-1.9, 7.8, 31.86], [0.61, 6.02, 31.28], [1.87, 2.92, 31.17], [-1.92, 5.61, 30.49], [2.24, 4.86, 29.41], [-1.62, 7.6, 28.78], [-5.54, 8.16, 29.01], [-0.26, 4.42, 28.61], [2.28, 4.83, 26.65], [-0.76, 7.01, 26.36], [-4.74, 7.58, 26.39], [-0.23, 4.41, 25.9], [-4.38, 9.54, 24.62], [0.13, 6.37, 24.14], [1.38, 3.25, 24.01], [-4.05, 7.07, 23.6], [-4.57, 9.74, 21.64], [0.11, 4.17, 21.16], [-1.7, 7.52, 21.56], [-4.11, 7.33, 20.73], [1.96, 5.13, 19.76], [0.01, 5.9, 18.07], [-2.51, 8.79, 18.85], [-5.94, 8.58, 18.99], [-3.98, 4.85, 31.86], [-1.47, 3.08, 31.28], [3.95, 5.86, 31.17], [0.16, 8.55, 30.49], [0.16, 1.92, 29.41], [-3.7, 4.66, 28.78], [-3.46, 11.1, 29.01], [1.82, 7.37, 28.61], [0.2, 1.88, 26.65], [-2.84, 4.06, 26.36], [-2.66, 10.52, 26.39], [1.85, 7.36, 25.9], [-6.46, 6.6, 24.62], [-1.95, 3.43, 24.14], [3.46, 6.2, 24.01], [-1.97, 10.02, 23.6], [-6.62, 6.69, 21.5], [2.36, 7.02, 21.35], [-3.75, 4.76, 21.23], [-1.96, 10.02, 21.01], [-0.17, 2.07, 19.74], [-2.33, 3.11, 18.87], [-4.19, 5.85, 17.97], [-4.2, 11.72, 18.11]], "relaxed_positions_A": [[-4.16, 8.83, 6.54], [-4.16, 5.89, 6.87], [-2.08, 8.83, 6.7], [-2.08, 7.32, 8.05], [-6.24, 4.45, 8.05], [-4.16, 5.88, 9.66], [-4.16, 8.83, 9.55], [-2.08, 5.89, 9.58], [-2.08, 10.3, 11.04], [-2.08, 7.36, 11.05], [-4.16, 8.86, 12.51], [-4.14, 5.9, 12.52], [-2.08, 8.82, 12.51], [-2.08, 7.39, 14.02], [-6.18, 4.46, 13.92], [-4.14, 5.9, 15.43], [-4.15, 8.82, 15.4], [-2.05, 5.9, 15.5], [-6.19, 4.41, 16.92], [-2.07, 7.23, 17.11], [-0.0, 2.94, 6.54], [-0.0, 0.0, 6.87], [-6.24, 8.83, 6.7], [-6.24, 7.32, 8.05], [2.08, 4.45, 8.05], [-4.16, 11.77, 9.66], [-0.0, 2.94, 9.55], [-6.24, 5.89, 9.58], [2.08, 4.41, 11.04], [-6.24, 7.36, 11.05], [-0.0, 2.94, 12.46], [4.16, 5.89, 12.51], [2.08, 2.95, 12.51], [-6.26, 7.37, 13.99], [2.02, 4.43, 13.97], [-4.18, 11.66, 15.34], [-0.03, 2.92, 15.38], [-6.25, 5.88, 15.45], [1.89, 4.33, 16.91], [-6.61, 7.22, 16.97], [-0.0, 8.83, 6.54], [-0.0, 5.89, 6.87], [-2.08, 2.94, 6.7], [2.08, 7.32, 8.05], [-2.08, 4.45, 8.05], [0.0, 5.88, 9.66], [-0.0, 8.83, 9.55], [2.08, 5.89, 9.58], [-2.08, 4.41, 11.04], [-2.08, 1.47, 11.05], [-4.16, 2.95, 12.48], [-0.0, 5.9, 12.52], [-2.08, 2.95, 12.52], [-2.07, 1.47, 13.98], [-2.08, 4.45, 13.97], [0.02, 5.93, 15.44], [-4.15, 2.95, 15.41], [2.08, 5.88, 15.48], [-1.9, 4.43, 17.0], [2.31, 7.29, 17.03], [-2.0, 7.25, 32.31], [0.51, 5.47, 31.72], [1.77, 2.37, 31.62], [-2.03, 5.06, 30.94], [2.14, 4.31, 29.86], [-1.72, 7.06, 29.23], [-5.64, 7.61, 29.46], [-0.36, 3.87, 29.06], [2.18, 4.28, 27.1], [-0.86, 6.46, 26.81], [-4.85, 7.03, 26.83], [-0.33, 3.86, 26.35], [-4.48, 8.99, 25.07], [0.03, 5.83, 24.58], [1.28, 2.7, 24.45], [-4.15, 6.53, 24.05], [-4.74, 9.26, 21.86], [-0.07, 3.95, 21.31], [-1.8, 7.03, 21.52], [-4.18, 6.6, 21.56], [1.76, 4.85, 20.04], [0.09, 5.87, 18.14], [-2.16, 8.9, 18.96], [-5.92, 8.6, 18.87], [-4.08, 4.31, 32.31], [-1.57, 2.53, 31.72], [3.85, 5.31, 31.62], [0.06, 8.01, 30.94], [0.06, 1.37, 29.86], [-3.81, 4.11, 29.23], [-3.56, 10.56, 29.46], [1.72, 6.82, 29.06], [0.1, 1.33, 27.1], [-2.94, 3.52, 26.81], [-2.76, 9.97, 26.83], [1.75, 6.81, 26.35], [-6.56, 6.05, 25.07], [-2.05, 2.88, 24.58], [3.36, 5.65, 24.45], [-2.07, 9.47, 24.05], [-6.77, 6.27, 21.12], [2.4, 6.79, 21.39], [-3.87, 4.14, 21.62], [-2.21, 9.7, 21.39], [-0.09, 1.96, 19.67], [-2.35, 2.97, 18.92], [-4.13, 5.83, 18.0], [-4.22, 11.58, 18.04]], "largest_force_eV_per_A": 0.065}, "notes_on_the_results": {"warnings": ["The joined cell has rearranged, moving an atom of Se in NbSe₃ by 2.5 Å, and another search could end elsewhere.", "The crystals have begun to react or mix, and the values include that. These atoms have lost at least half of their shortest bonds to their own crystal, and are bonded to the other: 3 Se of NbSe₃ (from Nb to Ti) and 1 Se of NbSe₃ (from Se to Ti).", "In the joined cell, through much of the slab of NbSe₃, some distances between neighbours have changed by about 0.4 Å beyond any strain, so it may no longer have the structure that is named."]}, "run_times": ["structure search with the learned potential PET-MAD and D3 (108 atoms): 347 s on 16 vCPUs (Intel Xeon).", "r²SCAN+rVV10 relaxation of a slab in our DFT code, 7 runs (48 to 108 atoms): 30 to 1,105 s each on 16 vCPUs (AMD EPYC, Intel Xeon).", "r²SCAN+rVV10 single point of a slab in our DFT code, 7 runs (48 to 108 atoms): 52 to 930 s each on 16 vCPUs (AMD EPYC, Intel Xeon)."]}